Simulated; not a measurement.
{"material": "amorphous SiO₂/largely crystalline HfO₂ with an oxide layer of 75% B and 25% Sm", "family": "dipole layers between amorphous silica and largely crystalline hafnia", "design": {"dopant": "Sm", "codopant": "B", "share": 75}, "added_cations_1e14_per_cm2": {"B": 5.44, "Sm": 1.81}, "method": "Learned potentials made this structure. NEP89 quenched the two films, and PET-MAD relaxed them, and then, with every mass set to 25 u, melted the middle of the stack at 5000 K, held it at 3200 K for 4.5 ps, cooled it to 1400 K in 9 ps and then to 100 K, and relaxed it. r²SCAN in our DFT code at 500 eV (PAW, Γ point, dipole correction) then relaxed it for up to 12 steps, towards 0.12 eV/Å. Atoms tagged 0 stayed where the potentials put them, and those tagged 2 moved as one body. The undoped stacks' and crystalline oxides' values were calculated beforehand in our DFT code, with the same PAW files. A threshold shift is the vacuum step of a blank, which is the same stack with a layer of HfO₂, less this stack's. The learned potential is poor for open 4f shells, so it melted Y in place of Sm, and only the DFT relaxation tells the two apart. There Sm is trivalent, with its 4f electrons held in the core, so their levels are left out of the gap.", "check_against_measurements": "This method missed its check: for six elements, differences between mean shifts were 0.32 V off, where 0.25 was allowed and predicting no change gives 0.44. That supports a large change's direction, and not its size. The other quantities are unchecked. No measured shift was compared for B. No measured shift was compared for Sm.", "limits": "There is no silicon channel, gate metal or fixed charge, and the layer was put at the interface by hand. The potentials have no explicit long-range electrostatics. PET-MAD's energies favour large dipoles more than r²SCAN's do, so it probably exaggerates differences between layers. The slab's free faces can set its gap. The melt's height is fixed by an assumed volume for each oxide, which the added thickness mostly repeats.", "note": "This is one small glass. Its step scatters from glass to glass by 0.6 to 1.2 V, depending on the layer, so only the mean of many is a prediction. A state's shares are as our DFT code divides it among the atoms, and another division would give other shares.", "caution": "Some of these results are doubtful; see the notes after them.", "zero_of_the_shifts": "The blank only adds HfO₂ to HfO₂, which should shift nothing, yet its vacuum step lies 0.26 ± 0.05 V from that of the stack with no layer, for an unknown cause. So the zero of these shifts is unsure by about that much, and those from the blank were mostly more negative than the measured ones. This layer's mean shift is negative from the blank and positive from the stack with no layer, so the calculation doesn't show which way it moves a threshold.", "threshold_shift_of_all_cells_V": {"mean": -0.208, "standard_error": 0.078, "cells": 127, "mean_from_the_stack_with_no_layer": 0.052}, "r2SCAN": {"vacuum_step_hafnia_less_silica_eV": -2.161, "slab_gap_eV": 3.908, "highest_filled_state_shares": {"O": 0.95, "Si": 0.03, "Hf": 0.0, "B": 0.0, "Sm": 0.01}, "lowest_empty_state_shares": {"O": 0.39, "Si": 0.0, "Hf": 0.61, "B": 0.0, "Sm": 0.0}, "threshold_shift_V": 1.193, "largest_force_left_eV_per_angstrom": 1.826, "dopants": {"B": {"effective_coordination_number": 2.77, "oxygen_bond_angstrom": 1.349, "share_of_its_oxygens_on_Si": 0.25, "share_of_its_oxygens_on_Hf": 0.56}, "Sm": {"effective_coordination_number": 6.01, "oxygen_bond_angstrom": 2.385, "share_of_its_oxygens_on_Si": 0.25, "share_of_its_oxygens_on_Hf": 0.5}}, "Si_O_Si_bridges": 45, "oxygens_on_one_Si": 6, "O_O_bonds": 0}, "structure_from_the_learned_potentials": {"cell_angstrom": [10.5, 10.5, 29.0], "elements": "O O O Si O O Si O O Si Si Si O O Si Si O Si O Si O Si Si Si O O Si O Si O O O Si Si O O Si O O Si O O Si O O O O O O O O O O Si O Si Si O O Si O O O O O O O O Si O O O O Hf Hf O O O O O O O O Hf Hf O O Hf O O O Hf O O O O Hf Hf O O O O Hf O Hf O O O Hf O Hf Hf O O O O O Hf Hf Hf O O O Hf Hf O O Hf O Hf O O O Hf O Hf O O O O Hf O Hf O O O O B O O B B B Sm B O O O Sm O B O O O", "tags": "01101111001111000100001000001101110101111011110100001100111001111000101021211221222121121211111111222211122221221211122112212211122222112112221111111111111111111111", "positions_angstrom": [[9.99, 1.163, 5.409], [6.653, 1.352, 10.948], [3.396, 9.069, 13.096], [6.334, 0.602, 7.198], [10.089, 8.257, 9.368], [7.73, 5.32, 12.652], [8.92, 4.481, 13.359], [0.378, 9.313, 11.448], [8.33, 4.993, 7.901], [7.31, 4.896, 9.165], [10.394, 1.694, 9.273], [4.078, 8.462, 9.813], [8.858, 1.394, 9.582], [8.437, 4.117, 10.16], [10.016, 8.405, 7.789], [2.273, 7.023, 7.019], [2.165, 5.665, 6.121], [7.54, 6.569, 11.643], [5.89, 4.426, 8.485], [10.462, 2.546, 6.198], [2.137, 4.033, 8.19], [7.879, 7.685, 5.975], [3.71, 4.141, 11.799], [8.198, 4.75, 6.284], [9.816, 9.944, 7.288], [5.176, 10.099, 6.646], [4.969, 8.501, 6.868], [7.59, 0.715, 6.18], [5.597, 1.893, 12.058], [7.054, 6.188, 10.11], [8.616, 7.689, 7.413], [4.415, 2.737, 11.359], [10.023, 4.222, 10.598], [9.518, 8.678, 10.818], [2.608, 6.528, 8.544], [8.419, 3.029, 13.919], [9.007, 10.452, 5.963], [0.311, 2.839, 10.322], [4.048, 7.202, 10.827], [7.622, 0.477, 9.994], [2.525, 0.331, 11.5], [3.49, 7.952, 6.424], [4.842, 6.686, 12.137], [8.939, 7.392, 11.607], [0.87, 0.44, 9.44], [4.906, 0.643, 12.817], [8.546, 9.016, 5.212], [10.104, 4.436, 12.224], [6.987, 0.029, 8.564], [0.841, 7.789, 7.068], [8.214, 6.169, 5.442], [1.482, 3.083, 5.837], [6.288, 7.424, 12.224], [3.898, 10.177, 12.053], [6.249, 7.796, 6.13], [5.566, 3.624, 7.086], [2.004, 5.186, 9.315], [5.018, 5.11, 11.975], [2.522, 8.973, 9.638], [2.477, 4.132, 6.605], [10.492, 2.224, 7.78], [9.53, 5.172, 14.671], [8.243, 9.684, 10.747], [4.733, 9.634, 10.747], [2.794, 4.23, 13.083], [5.664, 2.043, 7.399], [4.088, 3.887, 6.458], [4.992, 8.235, 8.457], [1.563, 9.977, 10.52], [6.736, 4.058, 6.038], [0.441, 5.347, 9.819], [9.41, 3.754, 5.854], [3.663, 0.407, 21.774], [8.956, 0.634, 19.692], [2.25, 5.664, 22.259], [1.188, 7.288, 14.555], [2.688, 9.085, 20.063], [8.871, 2.165, 23.739], [8.873, 9.161, 23.74], [4.812, 5.459, 18.914], [1.135, 0.414, 21.974], [6.386, 3.916, 21.974], [0.813, 9.165, 23.786], [1.475, 9.166, 18.246], [10.167, 0.414, 23.366], [0.201, 6.482, 16.589], [5.279, 9.214, 19.966], [2.251, 9.164, 22.26], [7.657, 2.18, 20.147], [8.872, 5.666, 23.742], [3.872, 8.393, 15.345], [8.675, 3.92, 19.606], [7.948, 0.53, 17.994], [5.443, 0.479, 18.049], [5.796, 5.532, 16.691], [2.678, 5.531, 16.411], [4.168, 6.853, 16.507], [6.639, 2.064, 17.43], [8.914, 7.408, 21.782], [3.621, 9.162, 23.732], [8.915, 0.409, 21.783], [0.813, 2.165, 23.787], [4.043, 7.539, 19.675], [6.844, 2.175, 15.507], [1.41, 5.801, 18.189], [6.387, 0.416, 21.974], [3.662, 3.911, 21.776], [1.134, 3.914, 21.971], [4.915, 7.414, 23.361], [2.54, 5.721, 20.07], [7.503, 9.165, 22.267], [2.249, 2.165, 22.259], [8.04, 9.184, 19.998], [6.061, 2.164, 23.788], [7.771, 5.682, 20.177], [5.083, 3.474, 17.782], [10.1, 2.438, 19.497], [4.914, 0.413, 23.36], [10.167, 3.913, 23.365], [1.258, 1.884, 18.531], [2.423, 2.068, 20.179], [1.136, 7.413, 21.973], [6.388, 7.416, 21.976], [3.723, 3.75, 19.636], [4.915, 3.914, 23.36], [6.061, 5.664, 23.788], [9.95, 5.32, 18.796], [6.638, 9.267, 18.294], [0.418, 7.644, 19.128], [7.501, 2.165, 22.266], [3.62, 2.162, 23.73], [3.622, 5.665, 23.731], [0.814, 5.663, 23.786], [10.167, 7.413, 23.365], [2.052, 3.774, 18.308], [9.03, 7.242, 19.608], [3.664, 7.41, 21.775], [4.9, 2.218, 20.001], [2.664, 0.415, 18.138], [8.912, 3.912, 21.783], [7.502, 5.665, 22.268], [6.061, 9.166, 23.787], [4.106, 0.442, 19.656], [0.856, 2.961, 14.635], [0.847, 8.768, 16.43], [7.856, 3.731, 17.772], [2.892, 4.714, 10.53], [7.152, 2.616, 14.249], [4.081, 6.886, 13.589], [0.225, 0.022, 19.019], [7.202, 8.348, 15.567], [3.725, 8.16, 14.029], [0.57, 2.254, 15.608], [1.444, 5.142, 14.433], [5.338, 4.825, 17.763], [6.221, 2.734, 13.268], [0.34, 1.621, 16.68], [7.584, 7.254, 15.085], [8.474, 5.773, 16.533], [5.196, 7.868, 17.936], [0.74, 7.562, 15.772], [8.026, 7.558, 17.945], [2.779, 7.444, 18.024], [6.773, 9.381, 16.142]]}, "structure_after_r2SCAN": {"cell_angstrom": [10.5, 10.5, 29.0], "elements": "O O O Si O O Si O O Si Si Si O O Si Si O Si O Si O Si Si Si O O Si O Si O O O Si Si O O Si O O Si O O Si O O O O O O O O O O Si O Si Si O O Si O O O O O O O O Si O O O O Hf Hf O O O O O O O O Hf Hf O O Hf O O O Hf O O O O Hf Hf O O O O Hf O Hf O O O Hf O Hf Hf O O O O O Hf Hf Hf O O O Hf Hf O O Hf O Hf O O O Hf O Hf O O O O Hf O Hf O O O O B O O B B B Sm B O O O Sm O B O O O", "tags": "01101111001111000100001000001101110101111011110100001100111001111000101021211221222121121211111111222211122221221211122112212211122222112112221111111111111111111111", "positions_angstrom": [[9.99, 1.163, 5.409], [6.794, 1.236, 11.037], [3.355, 9.107, 13.005], [6.334, 0.602, 7.198], [10.153, 8.222, 9.358], [7.827, 5.436, 12.677], [9.12, 4.759, 13.363], [0.456, 9.325, 11.439], [8.33, 4.993, 7.901], [7.31, 4.896, 9.165], [10.425, 1.672, 9.257], [4.131, 8.516, 9.824], [8.896, 1.358, 9.555], [8.442, 4.106, 10.143], [10.016, 8.405, 7.789], [2.273, 7.023, 7.019], [2.165, 5.665, 6.121], [7.57, 6.637, 11.631], [5.89, 4.426, 8.485], [10.462, 2.546, 6.198], [2.137, 4.033, 8.19], [7.879, 7.685, 5.975], [3.904, 4.109, 11.734], [8.198, 4.75, 6.284], [9.816, 9.944, 7.288], [5.176, 10.099, 6.646], [4.969, 8.501, 6.868], [7.59, 0.715, 6.18], [5.827, 1.854, 12.167], [7.096, 6.21, 10.107], [8.616, 7.689, 7.413], [4.76, 2.777, 11.381], [10.033, 4.188, 10.568], [9.605, 8.671, 10.8], [2.608, 6.528, 8.544], [8.506, 3.62, 14.364], [9.007, 10.452, 5.963], [0.331, 2.813, 10.306], [4.105, 7.219, 10.78], [7.68, 0.426, 9.976], [2.6, 0.438, 11.45], [3.49, 7.952, 6.424], [4.86, 6.738, 12.116], [9.006, 7.404, 11.603], [0.91, 0.43, 9.416], [4.944, 0.696, 12.883], [8.546, 9.016, 5.212], [10.126, 4.343, 12.186], [6.987, 0.029, 8.564], [0.841, 7.789, 7.068], [8.214, 6.169, 5.442], [1.482, 3.083, 5.837], [6.311, 7.471, 12.245], [3.945, 10.244, 12.064], [6.249, 7.796, 6.13], [5.566, 3.624, 7.086], [2.06, 5.171, 9.329], [5.129, 5.171, 11.943], [2.577, 9.006, 9.649], [2.477, 4.132, 6.605], [10.492, 2.224, 7.78], [9.997, 5.621, 14.383], [8.311, 9.628, 10.695], [4.792, 9.678, 10.766], [3.008, 4.081, 13.035], [5.664, 2.043, 7.399], [4.088, 3.887, 6.458], [4.992, 8.235, 8.457], [1.639, 10.025, 10.52], [6.736, 4.058, 6.038], [0.504, 5.324, 9.865], [9.41, 3.754, 5.854], [4.506, 0.602, 21.71], [9.656, 0.826, 19.621], [3.094, 5.859, 22.195], [2.023, 7.716, 14.555], [3.441, 9.274, 20.016], [9.714, 2.36, 23.675], [9.716, 9.356, 23.676], [5.636, 5.743, 18.924], [1.978, 0.609, 21.91], [7.23, 4.11, 21.91], [1.656, 9.36, 23.722], [2.187, 9.36, 18.252], [11.01, 0.608, 23.302], [0.878, 6.753, 16.402], [6.046, 9.368, 19.905], [3.094, 9.359, 22.195], [8.418, 2.383, 20.135], [9.715, 5.86, 23.677], [4.316, 8.465, 15.126], [9.396, 4.114, 19.513], [8.511, 0.777, 18.021], [6.01, 0.498, 17.897], [6.458, 5.817, 16.607], [3.297, 5.748, 16.35], [4.774, 7.125, 16.372], [7.007, 2.278, 17.659], [9.758, 7.603, 21.718], [4.464, 9.357, 23.668], [9.758, 0.604, 21.719], [1.656, 2.36, 23.723], [4.81, 7.708, 19.57], [7.054, 2.401, 15.713], [2.074, 5.999, 18.064], [7.23, 0.611, 21.91], [4.505, 4.106, 21.712], [1.977, 4.109, 21.907], [5.758, 7.609, 23.297], [3.308, 5.899, 19.975], [8.346, 9.36, 22.203], [3.092, 2.36, 22.195], [8.807, 9.362, 19.932], [6.904, 2.359, 23.723], [8.564, 5.886, 20.127], [5.539, 3.862, 17.642], [10.809, 2.629, 19.383], [5.757, 0.608, 23.295], [11.01, 4.108, 23.301], [1.997, 2.062, 18.504], [3.275, 2.266, 20.106], [1.979, 7.608, 21.909], [7.231, 7.61, 21.912], [4.428, 4.002, 19.504], [5.758, 4.109, 23.296], [6.904, 5.858, 23.724], [10.605, 5.476, 18.555], [7.355, 9.443, 18.185], [1.131, 7.778, 19.069], [8.344, 2.36, 22.202], [4.463, 2.357, 23.666], [4.465, 5.86, 23.667], [1.658, 5.858, 23.722], [11.01, 7.608, 23.301], [2.712, 3.973, 18.28], [9.726, 7.455, 19.511], [4.507, 7.605, 21.71], [5.748, 2.404, 19.574], [3.362, 0.571, 18.106], [9.755, 4.107, 21.719], [8.345, 5.86, 22.204], [6.904, 9.361, 23.723], [4.828, 0.581, 19.569], [0.951, 3.331, 14.782], [1.472, 9.068, 16.445], [8.342, 3.926, 17.841], [3.017, 4.656, 10.492], [7.374, 2.849, 14.476], [3.916, 6.846, 13.454], [0.949, 0.207, 19.032], [7.801, 8.596, 15.434], [3.446, 8.157, 14.014], [1.053, 2.421, 15.644], [1.919, 5.38, 14.314], [5.998, 5.147, 17.695], [6.682, 2.59, 13.322], [1.16, 1.661, 16.652], [8.054, 7.468, 14.949], [8.988, 5.895, 16.4], [5.84, 8.129, 17.786], [1.427, 7.891, 15.781], [8.694, 7.761, 17.862], [3.457, 7.643, 17.961], [7.527, 9.657, 16.058]]}, "notes_on_the_results": {"known_limit": "Where our DFT code holds a lanthanide's 4f shell in the core, it uses pslibrary's PAW files with an added f projector. That projector was set by agreement with VASP, so a repeat in VASP isn't wholly independent. "}, "run_times": ["melt and quench of 2 cells with the learned potential PET-MAD, 64 runs (164 atoms): 2,184 to 7,458 s each on 4 vCPUs (AMD EPYC, Intel Xeon).", "r²SCAN relaxation in our DFT code, 128 runs (164 atoms): 127 to 865 s each on 16 vCPUs (AMD EPYC, Intel Xeon).", "HSE06 single point in our DFT code, 4 runs (164 atoms): 640 to 742 s each on 16 vCPUs (AMD EPYC, Intel Xeon)."]}